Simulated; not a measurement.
{"formula": "Na2P3", "space_group": "Fmmm", "property": "relaxed structure and formation energy", "method": {"name": "r²SCAN", "program": "dft", "known_error": "On compounds other than oxides and halides in our tests, it missed measured formation enthalpies by 0.06 eV per atom and volumes by 1.6% on average. Its competing phases and elements may have used any of our builds. Put on one zero, their energies agreed within 0.13 meV per atom in nine of ten, but about one magnetic run in fifty ended in another state."}, "notes": ["A learned potential took the relaxation's first steps, and DFT finished it. No distortion of lower symmetry was looked for, except any that an order of spins or orbitals brings, so the crystal may be unstable against one.", "The hull is built from a list of measured and predicted phases of these elements, in the same method. Most of those were relaxed by a learned potential and then loosely by DFT, which in a few left the potential's cell as it was.", "A label such as Na1 counts that element's sites, in the structure's order.", "The formation energy is relative to bcc Na and black P (measured enthalpies usually start from red P or else from white P, which lies higher)."], "caution": "Some of these results are doubtful; see the notes after them.", "values": {"formation_energy_eV_per_atom": -0.43, "energy_above_hull_meV_per_atom": 30, "cohesive_energy_eV_per_atom": 2.89, "band_gap_eV": 0.48, "gap_is_direct": false, "least_direct_gap_eV": 0.62, "density_g_per_cm3": 2.1, "volume_Å3_per_atom": 22.0, "magnetic_order": "none", "dimensions_of_bonding": 3, "is_polar": false, "nearest_neighbours_Å": {"P–P": 2.16, "Na–P": 3.07}, "neighbours": {"Na1": "8 P (4 at 3.10 and 4 at 3.11 Å)", "Na2": "10 P (4 at 3.07 and 6 at 3.11 Å)", "P1": "2 P at 2.16 Å (120° apart) and 6 Na at 3.11 Å", "P2": "2 P at 2.16 Å (120° apart) and 6 Na (2 at 3.07, 2 at 3.10 and 2 at 3.11 Å)"}, "shortest_distances_of_other_pairs_Å": {"Na–Na": 3.83}, "lowest_mixture_of_other_formulas": [{"formula": "Na3P7", "space_group": "P2_12_12_1", "share_of_atoms": 0.5, "formation_energy_eV_per_atom": -0.406, "structure_is_by_analogy": true}, {"formula": "NaP", "space_group": "P2_1/c", "share_of_atoms": 0.5, "formation_energy_eV_per_atom": -0.514, "structure_is_by_analogy": true}], "energy_above_that_mixture_meV_per_atom": 30}, "structure": {"cell": {"a": 7.716, "b": 8.613, "c": 13.239}, "sites": [["Na", "8f", 0.25, 0.25, 0.25], ["Na", "8h", 0, 0.2409, 0], ["P", "8i", 0, 0, 0.3362], ["P", "16n", 0.2423, 0, 0.4184]], "relaxed_in": "r²SCAN", "before_relaxation": {"source": "a calculated one from the Open Quantum Materials Database", "space_group": "Fmmm", "cell": {"a": 7.717, "b": 8.644, "c": 13.148}, "sites": [["Na", "8f", 0.25, 0.25, 0.25], ["Na", "8h", 0, 0.2398, 0], ["P", "8i", 0, 0, 0.3336], ["P", "16n", 0.2433, 0, 0.4172]]}}, "notes_on_the_results": {"notes": ["With a gap as narrow as this crystal's, r²SCAN can put the wrong valley lowest, as it does in Ge.", "Through its 8 P, Na1 shares faces with 6 Na, edges with 6 Na, and corners with 8 Na. Through its 10 P, Na2 shares faces with 8 Na, edges with 8 Na, and corners with 4 Na.", "The NaP in the mixture lies 4 meV per atom below a measured form, which is in space group P2_12_12_1 (COD 1528277).", "Another structure of this formula, one built by analogy with a form of K₂P₃, in space group Fddd, lies 1 meV per atom below the crystal, which counts as a tie, and has nearly the same volume.", "The relaxed crystal is itself among the listed phases, one built by analogy with a form of K₂P₃.", "No moments survive from a start with parallel spins.", "The band gap is indirect, from the zone-boundary point k = (1, 0, 0) to the zone-boundary point k = (0, 1, 0). The least direct gap lies at the zone-boundary point k = (0, 1, 0). Here k is in the reciprocal axes of the conventional cell.", "In r²SCAN, a gap as narrow as this crystal's is often half the real one, or less."]}, "run_times": {"relaxation_and_ground_state": ["The learned potential PET-MAD, first guess at the structure, which DFT may not use (10 atoms): 9 s on 4 vCPUs (AMD EPYC).", "r²SCAN single point, 2 runs (10 atoms): 9 s (189 k-points) and 13 s (45 k-points, spin-polarised) on 4 vCPUs (Intel Xeon).", "r²SCAN relaxation (10 atoms, 75 k-points, 5 steps): 9 s on 4 vCPUs (Intel Xeon).", "r²SCAN single point with band energies (10 atoms, 96 k-points, bands at 104 k-points): 9 s on 16 vCPUs (Intel Xeon).", "r²SCAN single point with band energies (10 atoms, 96 k-points, bands at 24 k-points): 9 s on 4 vCPUs (Intel Xeon).", "Together these used 5.7 vCPU-minutes."]}}